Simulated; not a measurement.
{"material": "amorphous Ta₅₅Nb₄₅ oxide", "nominal_atomic_percent": {"Nb": 12.86, "O": 71.43, "Ta": 15.71}, "how_its_cells_were_made": "The learned potential PET-MAD-S 1.6 cooled 6 melts of about 98 atoms (starting temperature 3900 to 4400 K) at 86 to 97 K/ps, with its pressure corrected to DFT's, to 45% of their starting temperature, and then to 300 K in a few ps. VASP, in r²SCAN+rVV10 without spin, then relaxed each glass's atoms and volume at 0 K. Springs kept the hot anions from pairing. So fast a quench leaves more disorder than a real glass has, and the composition may really crystallise or unmix.", "cell": "Number 4 of 6. One cell's values scatter about the glass's.", "atoms_in_the_cell": {"Nb": 12, "O": 70, "Ta": 16}, "structure": {"method": "A learned potential's quench, last relaxed in r²SCAN+rVV10 by our DFT code.", "cubic_cell_side_angstrom": 11.246, "positions_angstrom": {"Nb": [[1.39, 0.55, 0.68], [7.06, 11.07, 4.84], [5.85, 3.27, 11.09], [5.55, 8.48, 2.27], [6.47, 0.53, 1.85], [1.72, 2.38, 3.21], [10.14, 4.61, 7.37], [3.21, 1.99, 6.56], [1.19, 6.11, 3.06], [5.69, 7.14, 8.27], [9.9, 10.64, 2.35], [6.58, 2.04, 8.08]], "O": [[8.18, 0.18, 1.45], [0.86, 10.43, 7.54], [5.34, 0.44, 9.0], [0.1, 1.93, 3.85], [4.6, 4.53, 0.41], [10.99, 7.2, 9.37], [7.27, 7.95, 1.57], [0.9, 5.91, 5.02], [1.87, 4.21, 3.38], [7.36, 6.67, 9.03], [9.27, 6.73, 0.17], [1.53, 2.37, 1.29], [9.76, 11.06, 8.57], [7.44, 0.4, 7.76], [8.24, 9.74, 6.07], [7.47, 4.31, 11.01], [2.34, 0.51, 2.61], [5.39, 3.1, 9.35], [2.36, 6.98, 7.55], [10.75, 0.57, 1.25], [10.74, 6.18, 2.44], [2.13, 10.0, 5.01], [3.98, 9.54, 2.84], [7.87, 3.39, 7.96], [3.99, 9.61, 9.43], [7.58, 1.92, 10.0], [6.72, 10.03, 3.23], [3.44, 0.11, 7.07], [1.69, 7.91, 3.18], [7.82, 1.53, 5.54], [1.45, 9.96, 1.22], [6.3, 4.72, 4.6], [4.7, 6.68, 9.71], [5.13, 2.21, 6.86], [9.08, 2.89, 3.29], [8.15, 5.4, 2.3], [2.28, 5.13, 10.03], [5.6, 10.19, 0.83], [6.45, 9.21, 8.34], [10.04, 3.28, 6.02], [0.68, 0.69, 10.07], [1.55, 1.86, 7.5], [4.55, 7.42, 1.1], [10.74, 8.58, 5.71], [9.49, 6.01, 6.37], [2.29, 5.89, 1.48], [10.63, 0.6, 6.01], [7.04, 7.25, 6.14], [0.09, 10.34, 3.62], [8.84, 7.65, 3.94], [4.5, 8.32, 7.07], [9.18, 8.22, 7.77], [6.9, 2.65, 1.62], [3.04, 0.51, 10.94], [2.92, 3.93, 6.63], [8.99, 0.1, 3.92], [0.64, 5.09, 7.64], [9.71, 3.24, 0.35], [5.68, 10.6, 5.94], [2.36, 7.6, 10.48], [3.63, 6.12, 5.0], [6.14, 1.11, 3.59], [10.31, 2.59, 8.7], [8.54, 9.08, 9.96], [5.37, 1.38, 0.36], [5.65, 7.44, 3.76], [9.81, 8.93, 1.71], [9.43, 5.07, 9.12], [2.9, 1.88, 4.76], [5.25, 5.71, 7.16]], "Ta": [[0.39, 10.17, 5.71], [8.3, 9.94, 8.18], [4.62, 10.94, 10.56], [1.5, 6.6, 9.19], [8.85, 7.8, 5.81], [4.71, 10.08, 7.62], [2.16, 9.8, 3.06], [9.06, 7.29, 9.65], [8.89, 3.25, 9.83], [8.46, 3.68, 1.74], [5.6, 6.15, 5.25], [3.48, 6.14, 0.07], [8.91, 7.18, 2.01], [9.57, 1.85, 4.89], [0.14, 0.83, 8.34], [2.31, 5.63, 6.2]]}}, "density": {"method": "The volume that VASP's r²SCAN+rVV10 gave after the learned potential's quench.", "known_error": "It was 4% from the measured density (root mean square) in 45 oxide glasses and dense films.", "g_per_cm3": 5.99}, "thermal_conductivity": {"method": "Calculated by the harmonic theory of Allen and Feldman, in r²SCAN+rVV10 without spin, by our plane-wave PAW DFT code. That relaxed the cell's atoms again at its volume, to 0.003 eV/Å, and found its force constants by perturbation theory, at 500 eV and Γ. They were interpolated to 4×4×4 wavevectors, with the long-ranged forces of the Born charges. A mode's diffusivity sums its couplings to the others by the heat flux, and we gave that sum's delta function a Gaussian's standard deviation of 1.1 meV, which is four spacings of the lower half of the modes. The modes have Bose–Einstein statistics, and the structure is frozen at every temperature. Anharmonicity, the long free paths of sound waves, any electrons' heat and a film's interfaces are left out.", "known_error": "It usually reads low, and it failed its check on films. For about 55 bulk oxide glasses at room temperature, it gave a median 0.8 of the measured value, and 0.65 to 1.1 for eight in ten. About a quarter of those were measured as diffusivities, which we multiplied by our own heat capacities. For 19 oxide and nitride films the median was 0.8 too, but that range was 0.5 to 1.6, and it predicted the changes between one laboratory's films no better than assuming none. In–Zn and In–Ga–Zn oxides read 0.45 to 0.75, and no oxide of Hf or Zr could be checked. Other temperatures are nearly unchecked, and the cold values can be much lower still, as Si₃N₄'s was at 100 K.", "at_300_k_w_per_m_k": 0.684, "along_x_y_and_z_at_300_k_w_per_m_k": [0.719, 0.614, 0.719], "by_temperature_w_per_m_k": {"100 K": 0.362, "150 K": 0.49, "200 K": 0.577, "250 K": 0.639, "300 K": 0.684, "400 K": 0.744, "500 K": 0.779, "600 K": 0.801}}, "dielectric_response": {"method": "Perturbation theory in r²SCAN+rVV10 by our DFT code, on a shifted 2×2×2 mesh, with the ions' part from the harmonic modes at Γ. One soft mode can dominate that part in a cell.", "known_error": "These weren't themselves checked against measurements. In 356 oxide cells both constants were a median 2% above those of a method in VASP, whose static constant erred by about 25% against measured oxides. That one was 1.6 to 1.8 times too high for five of nine films with much La or Zr, and only 0.4 to 0.6 of the four highest measured constants, those of Nb₂O₅, SrTa₂O₆, LaLuO₃ and a bismuth borate.", "electronic_dielectric_constant": 4.31, "static_dielectric_constant": 20.4, "mean_born_charges_e": {"Nb": 6.15, "O": -2.51, "Ta": 6.38}}, "run_times": ["r²SCAN+rVV10 relaxation, perturbation theory with a field and Allen–Feldman sums in our DFT code (98 atoms): 541 s on 16 vCPUs (AMD EPYC)."]}